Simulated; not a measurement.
{"formula": "Zn2SiO4", "space_group": "I-42d", "property": "point defect", "of": {"defect": "Zn on Si's site"}, "method": {"name": "r²SCAN supercell at one k-point, searched from several starting structures in PBEsol, corrected for its size, and set against HSE06's band edges", "program": "VASP 6.6.1, with our DFT code for the band edges and the permittivity, and pydefect 0.10.1 for the correction", "known_error": "This sort of defect wasn't checked systematically, but donors' levels deeper than 0.1 eV were 0.4 eV from measured ones on average, and anion vacancies' 0.6 eV, and localised holes were up to 0.8 eV too deep; formation energies were 0.5 eV off for Schottky and Frenkel pairs, nearly all in halides, and a like calculation of neutral oxygen vacancies was 0.8 eV off."}, "notes": ["Charges from +2 to −2 were calculated, in a supercell of 56 atoms whose images lie 9.5 Å apart. There, at one mean-value k-point, away from Γ, VASP relaxed 15 defect structures with PBEsol, and then, with r²SCAN, the best at each charge that the defect held. A relaxation stops, often at its first step in the second functional, once it is predicted to gain under 4 meV more in the first or 8 meV in the second, and that gain is counted. One that runs out of steps may have up to 50 meV left. The size correction (after Kumagai and Oba) uses a static permittivity of 8.8 to 9.0 by axis.", "Each charge's spin was chosen in PBEsol, at a k-point that splits degenerate levels, so a higher one may be the true one. Only the nearest neighbours are listed, so longer bonds may be left out. HSE06 often makes so wide a gap too narrow, by a few tenths of an eV or, in the widest, by over 2 eV, so levels may lie further from one edge or both than is given, and one just inside the true gap may be missed. The edges' error also passes into the formation energies of charged states, and of those with a shallow or localised carrier.", "The remaining notes are on the crystal's structure and ground state.", "The measured crystal that matches it was made under high pressure, and may be only metastable at normal pressure.", "A real form can lie above another if it is made at high pressure or temperature. DFT can also misrank two forms, as r²SCAN puts rutile above anatase, and hcp Co above bcc.", "The gap in r²SCAN is typically 20 to 30% too narrow, by our tests."], "caution": "Some of these results are doubtful; see the notes after them.", "structure": {"cell": {"a": 7.013, "c": 6.441}, "sites": [["Zn", "8d", 0.3438, 0.25, 0.125], ["Si", "4a", 0, 0, 0], ["O", "16e", 0.0151, 0.693, 0.3921]], "relaxed_in": "r²SCAN", "starting_structure": "a measured one from the Crystallography Open Database"}, "values": {"host_band_gap_eV": 4.74, "stable_charges": [0, -1, -2], "further_charges_may_be_stable": true, "transition_levels": [{"charges": "0/-1", "above_valence_band_eV": null, "below_conduction_band_eV": null}, {"charges": "-1/-2", "above_valence_band_eV": 2.88, "below_conduction_band_eV": 1.86, "kind": "hole localised at the defect"}], "formation_energy_with_fermi_level_at_valence_band_top_eV": {"0": null, "-1": 5.89, "-2": 8.77}, "formation_energy_with_fermi_level_in_mid_gap_eV": null, "growth_for_these_energies": {"favours_the_defect": "most", "chemical_potentials_from_elements_at_0_K_eV": {"Zn": -2.17, "Si": -6.99}, "in_equilibrium_with": ["O₂ gas at 1000 K and 1 bar", "solid ZnO from the Materials Project"]}, "opposite_growth": {"chemical_potentials_from_elements_at_0_K_eV": {"Zn": 0.0, "Si": -2.4}, "in_equilibrium_with": ["elemental Zn", "solid SiO₂ from the Materials Project"], "adds_to_formation_energy_eV": 2.42}, "unpaired_electrons": {"0": 2, "-1": 1, "-2": 0}}, "ground_state": {"method": "r²SCAN", "program": "our DFT code", "energy_above_hull_meV_per_atom": 16, "magnetic_order": "none"}, "notes_on_the_results": {"notes": ["Aligned by the mean electrostatic potential, HSE06's valence-band top lies 0.94 eV below r²SCAN's, and its conduction-band bottom 0.39 eV above r²SCAN's, whose gap is 3.41 eV with the supercell's settings. Unless it is said below, a deep level stays put while those edges move, so its depth changes by that edge's shift.", "At the level (−1/−2) the hole is localised on a single Zn (one with 4 O neighbours). Its energy is taken from the orbital that it empties, in the distorted cell with that orbital filled, since r²SCAN would spread it out, and moves with the valence-band top from r²SCAN to HSE06. In our tests holes that spread this far over their neighbours came out 0.2 to 0.3 eV too deep in a cell of the usual size.", "At a charge of −2, it has 4 O at 1.92 Å, where Si had 4 O at 1.64 Å. At a charge of 0, with two unpaired electrons and 68% of the atoms' spin on four O, it has 4 O at 1.88 Å, where Si had 4 O at 1.64 Å. At a charge of +1, with three unpaired electrons and 69% of the atoms' spin on four O, it has 4 O at 1.88 to 1.92 Å, where Si had 4 O at 1.64 Å. At a charge of +2, with four unpaired electrons and 69% of the atoms' spin on four O, it has 4 O at 1.92 Å, where Si had 4 O at 1.64 Å. At a charge of −1 the defect has the localised hole. 33% of its orbital is on one Zn, with 49% in all on four O nearby. The Zn's 4 bonds to O, of 1.92 Å, shorten by 0.05 Å.", "The following capture's numbers are only for information, and aren't settled, since the carrier is loosely trapped, and in GaN such a one's emission came out 0.8 eV too low. At a charge of −1 the defect can capture an electron from the conduction-band bottom, which frees 1.86 eV. The atoms then move, by 1.4 amu^½ Å in mass-weighted distance, and give 0.61 eV to phonons, so the emission peaks at 1.25 eV. Of that relaxation, 0.36 eV is the correction for the cell's size, mostly for the ions' polarisation beyond it. The motion and its forces are only those within the cell. By the forces that set off that motion, the phonons' mean energy is 73 meV, and so the Huang–Rhys factor is 8.4. That makes the band 0.50 eV wide at half its height in the cold, and 0.53 eV at 300 K. The two states' parabolas cross 0.64 eV up, which is the classical barrier to capture without light. Any error in HSE06's gap passes into these energies.", "At a charge of +1, but for the move of the valence-band top to HSE06's, holes are bound hardly more deeply than in the perfect crystal, if at all, and may lie on the host. So that charge isn't counted. At a charge of 0 the second hole comes out 1.13 eV less deep than the first, but from plain r²SCAN, which tends to spread such carriers. So that charge may well lie lower, and its energy and levels aren't settled. That charge may be the lowest in mid-gap, so the energy there isn't settled. By this method a hole also traps itself in the perfect crystal, by 0.47 eV, so no more than the rest of its depth binds it to the defect. Whether a charge more positive than 0 is stable isn't known, since that turns on an energy that this method can't give.", "These numbers aren't settled, and are only for information. With the Fermi level at the valence-band top, the formation energy came out at 2.27 eV at a charge of +2, 2.95 eV at +1 and 4.15 eV at 0. Counted from the valence-band top, the runs put the level (+2/+1) at 0.68 eV, the level (+1/0) at 1.20 eV and the level (0/−1) at 1.75 eV. In mid-gap the formation energy came out at 3.53 eV.", "O₂ is taken as no richer than at 1000 K and 1 bar, and all else is at 0 K. With the Fermi level less than 0.35 eV below the conduction-band bottom its energy is below zero, so it would form until it had pushed the Fermi level back.", "The remaining notes are on the crystal's structure and ground state.", "The crystal lies 16 meV per atom above another structure of this formula, a measured one (COD 9007627) in space group R-3."]}, "run_times": {"this_property": ["Our DFT code, r²SCAN single point (14 atoms, 4×4×4 k-mesh): 8 s on 4 vCPUs (AMD EPYC).", "Our DFT code, HSE06 single point with band energies (14 atoms, 32 k-points, bands at 1 k-point): 18 s on 16 vCPUs (AMD EPYC).", "Our DFT code, r²SCAN single point with band energies (14 atoms, 5×5×5 k-mesh, bands at 4 k-points): 11 s on 4 vCPUs (AMD EPYC).", "Our DFT code, r²SCAN DFPT Γ-point phonons, permittivity and Born charges with their ground state (14 atoms, 4×4×4 k-mesh, further k-points of its own for the field's response): 22 s on 16 vCPUs (AMD EPYC).", "pydefect, finite-size charge corrections, 23 runs: 2 to 4 s each on 4 vCPUs, summing to 57 s.", "Its runs, timed or not, include those on the perfect crystal, and any on an element, but not those behind its hull of competing phases."]}}